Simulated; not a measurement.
{"formula": "Fe8Al4C", "space_group": "Pmm2", "property": "plasma frequency and Fermi velocity", "method": {"name": "r²SCAN", "program": "The DFT code and BoltzTraP2 26.3.1", "known_error": "In our tests on 28 metals, its plasma frequencies missed the measured ones by 13% in the median and were mostly too high, most of all in the magnets Fe and FeSn, at 1.7 and 2.6 times the measured."}, "notes": ["BoltzTraP2 interpolated the bands from 2163 irreducible k-points. The sums over the Fermi surface are at 300 K, without spin–orbit coupling. The plasma frequency is Drude's, unscreened. All electrons are taken to have one mean free path λ, which isn't calculated. Correlations that make electrons heavier are left out.", "These are the figures of the magnetic order that is given, and can change much with that order.", "The remaining notes are on the crystal's structure and ground state.", "r²SCAN puts the magnetic metals Cr, Fe and Co too low in energy beside many of their compounds, so one that has been made can seem unstable, most of all where that element is among its competing phases.", "r²SCAN can give a metal moments that are too large, or that the real one lacks, and can choose the wrong order."], "values": {"plasma_frequency_eV": 2.47, "rms_fermi_velocity_1e5_m_per_s": 2.38, "resistivity_times_mean_free_path_1e-16_ohm_m2": 21.8, "lowest_plasma_frequency_eV": 0.98, "highest_plasma_frequency_eV": 2.96, "resistivity_times_mean_free_path_along_best_axis_1e-16_ohm_m2": 15.0, "resistivity_times_mean_free_path_along_worst_axis_1e-16_ohm_m2": 93.0}, "structure": {"cell": {"a": 3.831, "b": 3.873, "c": 10.517}, "sites": [["Fe", "1a", 0, 0, 0], ["Fe", "1a", 0, 0, 0.3092], ["Fe", "1b", 0, 0.5, 0.1536], ["Fe", "1b", 0, 0.5, 0.8043], ["Fe", "1c", 0.5, 0, 0.4705], ["Fe", "1c", 0.5, 0, 0.8005], ["Fe", "1d", 0.5, 0.5, 0.3148], ["Fe", "1d", 0.5, 0.5, 0.6368], ["Al", "1a", 0, 0, 0.6308], ["Al", "1b", 0, 0.5, 0.4634], ["Al", "1c", 0.5, 0, 0.1585], ["Al", "1d", 0.5, 0.5, 0.9775], ["C", "1a", 0, 0, 0.8237]], "relaxed_in": "r²SCAN", "starting_structure": "a calculated one from the Alexandria database"}, "ground_state": {"method": "r²SCAN", "program": "dft", "energy_above_hull_meV_per_atom": 127, "magnetic_order": "antiferromagnetic"}, "notes_on_the_results": {"notes": ["The plasma frequency is 2.96 eV along b, 2.94 along a and 0.98 along c, with a root mean square of 2.47. On their own k-mesh, these sums have 0.50 states per eV and atom at the Fermi level.", "The resistivity times λ is 15.0 × 10⁻¹⁶ Ω m² along b, 16.7 along a and 93.0 along c, with a harmonic mean of 21.8."]}, "run_times": {"this_property": ["r²SCAN single point with band energies, 23 runs (26 atoms, 308 k-points, spin-polarised): from 95 s (bands at 160 k-points) to 9.8 min (bands at 271 k-points) on 16 vCPUs, summing to 80 min.", "BoltzTraP2, band interpolation and Boltzmann transport, 5 runs (26 atoms, 24 bands): from 7 s (63 irreducible k-points) to 30 s (2,163 irreducible k-points) on 4 vCPUs (AMD EPYC), summing to 67 s.", "Together these used 22 vCPU-hours."]}}